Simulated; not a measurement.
{"formula": "Sr2CaMnO6", "space_group": "Pm", "property": "Bader charges", "method": {"name": "r²SCAN+U (U = 1.7 eV on Mn), with Bader's analysis of the density", "program": "our DFT code", "known_error": "In our tests on over 100 crystals, our DFT code's and VASP's mean charges of an element differed by 0.01 e in the median, and by about 0.3 e at most, in perchlorates, where our DFT code's match a calculation with all the electrons."}, "notes": ["Sites are numbered by element in the order of the structure's list, and are given only where an element's atoms differ by 0.05 e or more.", "A Bader charge is not an oxidation state: in a salt it's usually smaller, and in an alloy it also counts how the atoms share the space.", "Our own script averages the atoms' charges, and gives any maximum of the density on a bond between two like atoms of a non-metal or metalloid to those atoms.", "Electrons between the atoms, as in an electride, count as an atom's unless the density has a maximum there.", "The remaining notes are on the crystal's structure and ground state.", "r²SCAN+U can choose the wrong magnetic order, or give one to a crystal that really has none.", "With a U, an order of the d orbitals can distort a crystal far more than it really does."], "caution": "The crystal's structure or ground state is in some doubt; see the notes after the results.", "structure": {"cell": {"a": 5.671, "b": 8.235, "c": 5.735, "beta": 90.76}, "sites": [["Sr", "2c", 0, 0.2157, 0], ["Sr", "2c", 0.4965, 0.2197, 0.5072], ["Ca", "1a", 0.5013, 0, 0.0009], ["Ca", "1b", 0.0098, 0.5, 0.5353], ["Mn", "1a", 0.0026, 0, 0.5004], ["Mn", "1b", 0.5497, 0.5, 0.9882], ["O", "1a", 0.2262, 0, 0.7383], ["O", "1a", 0.2421, 0, 0.2784], ["O", "1a", 0.7673, 0, 0.7266], ["O", "1a", 0.7773, 0, 0.2638], ["O", "1b", 0.3519, 0.5, 0.2748], ["O", "1b", 0.3543, 0.5, 0.7439], ["O", "1b", 0.6034, 0.5, 0.3295], ["O", "1b", 0.8533, 0.5, 0.9017], ["O", "2c", 0.5343, 0.2742, 0.9977], ["O", "2c", 0.9917, 0.2327, 0.4896]], "relaxed_in": "r²SCAN+U (U = 1.7 eV on Mn)", "starting_structure": "a calculated one from the Open Quantum Materials Database"}, "values": {"mean_charges_e": {"Sr": 1.62, "Ca": 1.54, "Mn": 2.01, "O": -1.13}, "charges_of_unlike_sites_e": {"Ca1": 1.51, "Ca2": 1.57, "O1": -1.29, "O2": -1.29, "O3": -1.26, "O4": -1.17, "O5": -0.66, "O6": -1.1, "O7": -0.68, "O8": -1.22, "O9": -1.21, "O10": -1.26}, "mean_basin_volumes_Å3": {"Sr": 16.9, "Ca": 11.0, "Mn": 6.6, "O": 13.8}}, "ground_state": {"method": "r²SCAN+U", "program": "our DFT code", "energy_above_hull_meV_per_atom": 134, "magnetic_order": "ferrimagnetic"}, "notes_on_the_results": {"notes": ["The remaining notes are on the crystal's structure and ground state.", "The crystal's relaxation began in space group Pmm2 with 20 atoms in the primitive cell, and didn't keep that symmetry.", "Against the structure on which the magnetic orders were first compared, the lowest one's relaxation strains the crystal by up to 1.2% and shifts atoms by up to 0.71 Å.", "The ground state's Fermi level lies about 0.4 eV below a gap of about 1.8 eV, with 2 holes between them for every 20 atoms.", "The crystal comes out as a metal with its U, which suits insulators: a U favours moments, and an order of charges or orbitals that would open a gap can be missed."]}, "run_times": {"this_property": ["Our DFT code, r²SCAN+U single point with Bader charges (40 atoms, 180 k-points, spin-polarised): 5.6 min on 16 vCPUs (AMD EPYC)."]}}